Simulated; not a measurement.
{"formula": "Mg2CdO3", "space_group": "Cc", "property": "refractive index and optical absorption", "method": {"name": "r²SCAN by independent particles, moved to HSE06's gap, without excitons, local fields, phonons or spin–orbit coupling", "program": "dft", "known_error": "In our tests on 54 crystals with direct gaps over 1.2 eV, it missed the refractive index measured below the gap by 3% on average, while Abbe numbers were about a quarter too high, and absorption near the edge was often only half the measured."}, "notes": ["The onsets share the error of HSE06's gap. In our tests on 31 oxides and halides of Zn, Cd, Ga, In, Ge, Sn or Sb, HSE06's gap was nearly always narrower than the measured one, by 0.55 eV on average.", "The remaining notes are on the crystal's structure and ground state.", "The gap of an oxide of Zn, Cd, In or tetravalent Sn in r²SCAN is often half the real one."], "caution": "The crystal's structure or ground state is in some doubt; see the notes after the results.", "values": {"refractive_index_at_long_wavelengths": 1.81, "electronic_permittivity": 3.28, "refractive_index_at_589_nm": 1.87, "refractive_index_at_589_nm_by_polarisation": {"along c": 1.86, "along b": 1.87, "perpendicular to the bc plane": 1.87}, "birefringence_at_long_wavelengths": 0.015, "birefringence_at_589_nm": 0.015, "abbe_number": 18, "onset_of_direct_absorption_at_1_per_μm_eV": 3.29, "onset_above_band_gap_eV": 0.09, "onset_of_direct_absorption_at_10_per_μm_eV": 3.91, "direct_absorption_at_589_nm_per_μm": 0, "efficiency_of_an_ideal_solar_cell_0.5_μm_thick_by_direct_absorption_percent": 2.3}, "structure": {"cell": {"a": 5.773, "b": 10.069, "c": 5.73, "beta": 108.78}, "sites": [["Mg", "4a", 0, 0.0827, 0], ["Mg", "4a", 0.0006, 0.2448, 0.4994], ["Cd", "4a", 0.0028, 0.4135, 0.0071], ["O", "4a", 0.3568, 0.0992, 0.1043], ["O", "4a", 0.362, 0.2666, 0.6335], ["O", "4a", 0.4041, 0.4187, 0.1359]], "relaxed_in": "r²SCAN", "starting_structure": "a calculated one from the Alexandria database"}, "ground_state": {"method": "r²SCAN", "program": "dft", "energy_above_hull_meV_per_atom": 126, "magnetic_order": "none"}, "notes_on_the_results": {"notes": ["Every transition is moved up by 0.97 eV, which makes the least direct gap 3.24 eV, as in HSE06. The band gap in HSE06 is 3.21 eV, and without phonons nothing is absorbed between the two.", "The transition across r²SCAN's least direct gap, at Γ, is allowed: its Kane energy 2|p|²/m is 1.50 eV, as a mean over polarisations. Another strong transition lies only 0.14 eV higher, and isn't counted.", "Some polarisation reaches 1 per μm at 3.25 eV, and at 3.41 eV all of them do, a spread of 0.16 eV. The first polarisation lies at 7° from c and the last along b, 90° apart.", "Up to 10 eV, the mean ε₂, smoothed, has peaks of 1.7 at 5.8 eV and 3.0 at 8.9 eV.", "The remaining notes are on the crystal's structure and ground state.", "Another structure of this formula, one from OQMD in space group P-3m1, lies 72 meV per atom below the crystal."]}, "run_times": {"this_property": ["HSE06 single point (12 atoms, 4×4×4 k-mesh): 22 s on 16 vCPUs (AMD EPYC).", "r²SCAN single point with independent-particle optics, 2 runs (12 atoms, 5×5×5 k-mesh): 25 s (1 k-point for the optics, 18 empty bands) and 6.3 min (36 empty bands) on 4 vCPUs (AMD EPYC).", "Together these used 33 vCPU-minutes."]}}